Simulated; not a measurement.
{"formula": "La3Ru8P8", "space_group": "P4/mmm", "property": "electric field gradients and quadrupole couplings", "method": {"name": "r²SCAN", "program": "dft", "known_error": "In our tests on 74 crystals, 83 quadrupole couplings of various elements lay typically 10% from the measured ones, and within 25% four times in five, though small ones can be far off."}, "notes": ["The gradients are for atoms at rest. Vzz is the tensor's principal value of largest size. A coupling is the size of eQVzz/h, for the isotope's tabulated quadrupole moment Q (Stone, IAEA, INDC(NDS)-0833, 2021). A site's number counts its element's sites in the structure's order."], "caution": "Some of these results are doubtful; see the notes after them.", "values": {"sites": {"La1": {"Vzz_1e21_V_per_m2": -9.2, "asymmetry": 0.0, "Vzz_axis": "along c", "isotope": "139La", "quadrupole_coupling_size_MHz": 45.8, "highest_NQR_line_MHz": 9.82}, "La2": {"Vzz_1e21_V_per_m2": -9.24, "asymmetry": 0.46, "Vzz_axis": "along c", "isotope": "139La", "quadrupole_coupling_size_MHz": 46.0, "highest_NQR_line_MHz": 9.64}, "Ru": {"Vzz_1e21_V_per_m2": 5.57, "asymmetry": 0.19, "isotope": "101Ru", "quadrupole_coupling_size_MHz": 61.9, "highest_NQR_line_MHz": 18.4}, "P1": {"Vzz_1e21_V_per_m2": -0.08, "asymmetry": 0.0}, "P2": {"Vzz_1e21_V_per_m2": null}, "P3": {"Vzz_1e21_V_per_m2": 1.45, "asymmetry": 0.09}}}, "structure": {"cell": {"a": 5.679, "c": 10.854}, "sites": [["La", "1a", 0, 0, 0], ["La", "2e", 0, 0.5, 0.5], ["Ru", "8r", 0.251, 0.251, 0.2475], ["P", "2g", 0, 0, 0.3502], ["P", "2h", 0.5, 0.5, 0.3523], ["P", "4i", 0, 0.5, 0.1415]], "relaxed_in": "r²SCAN", "starting_structure": "a calculated one from the Open Quantum Materials Database"}, "ground_state": {"method": "r²SCAN", "program": "dft", "energy_above_hull_meV_per_atom": 34, "magnetic_order": "none"}, "notes_on_the_results": {"notes": ["In 10²¹ V/m², Vzz comes out as +0.16 (asymmetry 0.00) at P2. That isn't given as a value, since it changes much with the k-points.", "At Ru, P1 and P3, a coarser mesh of k-points may change the gradient by up to a quarter, or by 0.04 × 10²¹ V/m² where it is small."]}, "run_times": {"this_property": ["r²SCAN single point with electric field gradients, 2 runs (19 atoms): 10 s (294 k-points) and 14 s (512 k-points) on 16 vCPUs (AMD EPYC)."]}}